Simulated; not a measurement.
{"formula": "Bi2(SeO3)3", "space_group": "P2_1/c", "property": "point defect", "of": {"defect": "interstitial Li"}, "method": {"name": "r²SCAN supercell at one k-point, searched from several starting structures in PBEsol, corrected for its size, and set against HSE06's band edges", "program": "VASP 6.6.1, with our DFT code for the band edges and the permittivity, and pydefect 0.10.1 for the correction", "known_error": "This sort of defect wasn't checked systematically, but donors' levels deeper than 0.1 eV were 0.4 eV from measured ones on average, and anion vacancies' 0.6 eV; formation energies were 0.5 eV off for Schottky and Frenkel pairs, nearly all in halides, and a like calculation of neutral oxygen vacancies was 0.8 eV off."}, "notes": ["Charges from +1 to −1 were calculated, in a supercell of 112 atoms whose images lie 9.5 Å apart. There, at one mean-value k-point, away from Γ, VASP relaxed seven defect structures with PBEsol, and then, with r²SCAN, the best at each charge that the defect held. A relaxation stops, often at its first step in the second functional, once it is predicted to gain under 4 meV more in the first or 8 meV in the second, and that gain is counted. One that runs out of steps may have up to 50 meV left. The size correction (after Kumagai and Oba) uses a static permittivity of 15 to 26 by axis.", "Only its likeliest places were calculated, so a lower one may have been missed. Only the nearest neighbours are listed, so longer bonds may be left out. In such a compound of Bi, HSE06's gap may be too wide as well as too narrow, and the levels' depths err with it. The edges' error also passes into the formation energies of charged states, and of those with a shallow or localised carrier.", "The remaining notes are on the crystal's structure and ground state.", "With spin–orbit coupling a gap in r²SCAN is usually too narrow, so it needn't be nearer the real one than the gap without."], "caution": "Some of these results are doubtful; see the notes after them.", "values": {"host_band_gap_eV": 4.78, "stable_charges": [1, 0], "further_charges_may_be_stable": true, "transition_levels": [{"charges": "+1/0", "above_valence_band_eV": 3.21, "below_conduction_band_eV": 1.57, "kind": "electron localised at the defect"}], "formation_energy_with_fermi_level_at_valence_band_top_eV": {"+1": -1.66, "0": 1.54}, "formation_energy_with_fermi_level_in_mid_gap_eV": 0.73, "growth_for_these_energies": {"favours_the_defect": "most", "chemical_potentials_from_elements_at_0_K_eV": {"Li": -3.17}, "in_equilibrium_with": ["elemental Se", "solid Bi₂O₂(SeO₃) from the Materials Project", "solid Li₂SeO₃ (structure by analogy)"]}, "unpaired_electrons": {"+1": 0, "0": 1}, "capture_of_a_carrier": {"charge_before": 0, "captures": "hole", "zero_phonon_line_eV": 3.21, "relaxation_energy_eV": 2.0, "mean_phonon_energy_meV": 37, "huang_rhys_factor": 53.8, "classical_barrier_to_nonradiative_capture_eV": 0.18, "emission_peak_if_radiative_eV": 1.21, "emission_width_at_300_K_eV": 0.82}}, "structure": {"cell": {"a": 13.543, "b": 4.735, "c": 15.402, "beta": 117.67}, "sites": [["Bi", "4e", 0.1534, 0.1377, 0.3439], ["Bi", "4e", 0.3313, 0.1332, 0.6887], ["Se", "4e", 0.0682, 0.7165, 0.1234], ["Se", "4e", 0.3293, 0.6224, 0.5185], ["Se", "4e", 0.4286, 0.5934, 0.8673], ["O", "4e", 0.0452, 0.6505, 0.7181], ["O", "4e", 0.057, 0.0506, 0.4326], ["O", "4e", 0.1567, 0.0551, 0.6827], ["O", "4e", 0.2131, 0.7039, 0.4109], ["O", "4e", 0.288, 0.6789, 0.6061], ["O", "4e", 0.2976, 0.0359, 0.293], ["O", "4e", 0.3179, 0.2377, 0.0102], ["O", "4e", 0.4127, 0.5573, 0.3395], ["O", "4e", 0.4892, 0.0337, 0.3003]], "relaxed_in": "r²SCAN", "starting_structure": "a measured one from the Crystallography Open Database"}, "ground_state": {"method": "r²SCAN", "program": "our DFT code", "energy_above_hull_meV_per_atom": 0, "magnetic_order": "none"}, "notes_on_the_results": {"notes": ["Aligned by the mean electrostatic potential, HSE06's valence-band top lies 0.52 eV below r²SCAN's, and its conduction-band bottom 0.30 eV above r²SCAN's, whose gap is 3.96 eV with the supercell's settings. These values leave out spin–orbit coupling, which narrows the ground state's gap by 0.72 eV. Unless it is said below, a deep level stays put while those edges move, so its depth changes by that edge's shift.", "At the level (+1/0) the electron is localised on a single Se (one with 3 O neighbours). Its energy is taken from the orbital that it fills, in the distorted cell with that orbital empty, since r²SCAN would spread it out, and moves with the conduction-band bottom from r²SCAN to HSE06.", "At a charge of +1, it has 4 O at 1.91 to 2.11 Å. At a charge of −1, it has 2 O at 1.75 to 1.97 Å, and one O atom has moved 1.2 Å off its site. At a charge of 0 the defect has the localised electron. 48% of its orbital is on one Se, with 34% in all on three O nearby. The Se's 3 bonds to O, of 1.71 to 1.74 Å, lengthen by between 0.00 and 0.68 Å. The Se moves 0.39 Å relative to those neighbours.", "From its element at 0 K, whatever else that would form, it costs 3.17 eV less.", "At a charge of 0 the defect can capture a hole from the valence-band top, which frees 3.21 eV. The atoms then move, by 7.4 amu^½ Å in mass-weighted distance, and give 2.00 eV to phonons, so the emission peaks at 1.21 eV. Of that relaxation, 0.28 eV is the correction for the cell's size, mostly for the ions' polarisation beyond it. The motion and its forces are only those within the cell. By the forces that set off that motion, the phonons' mean energy is 37 meV, and so the Huang–Rhys factor is 54. That makes the band 0.64 eV wide at half its height in the cold, and 0.82 eV at 300 K. The two states' parabolas cross 0.18 eV up, which is the classical barrier to capture without light. Any error in HSE06's gap passes into these energies. Stiff modes rule the phonons' mean energy, so the Huang–Rhys factor is a lower bound. The hole is taken from its band's edge, though by this method it first traps itself in this crystal, by 0.66 eV, which would lower the zero-phonon line by as much. In our tests in GaN, this method's emission peaks were 0.15 to 0.9 eV too low.", "At a charge of −1 the defect has more electrons than its kind usually holds. The extra electrons may be trapped on the host's atoms beside it, and no run shows whether they would be lower if trapped far away.", "A charge more negative than 0 would be unusual for this defect, and isn't counted. By this method an electron also traps itself in the perfect crystal, by 1.30 eV, so no more than the rest of its depth binds it to the defect. Whether a charge more negative than 0 is stable isn't known, since that turns on an energy that this method can't give.", "These numbers aren't settled, and are only for information. With the Fermi level at the valence-band top, the formation energy came out at 6.20 eV at a charge of −1. Counted from the valence-band top, the runs put the level (0/−1) at 4.65 eV.", "O₂ is taken as no richer than at 1000 K and 1 bar, and all else is at 0 K. With the Fermi level less than 1.66 eV above the valence-band top its energy is below zero, so it would form until it had pushed the Fermi level back.", "The remaining notes are on the crystal's structure and ground state.", "The ground state's band edges weren't searched for again with spin–orbit coupling, so its gap with that may be too wide.", "Without spin–orbit coupling, a wide gap in r²SCAN of an oxide of Bi is typically within about 10% of the measured edge of absorption."]}, "run_times": {"this_property": ["Our DFT code, HSE06 single point with band energies (56 atoms, 8 k-points, bands at 5 k-points): 7.0 min on 32 vCPUs (AMD EPYC).", "Our DFT code, r²SCAN single point with band energies (56 atoms, 30 k-points, bands at 4 k-points): 17 s on 16 vCPUs (AMD EPYC).", "Our DFT code, r²SCAN DFPT Γ-point phonons, permittivity and Born charges with their ground state (56 atoms, 15 k-points, further k-points of its own for the field's response): 7.0 min on 16 vCPUs (AMD EPYC).", "pydefect, finite-size charge corrections, 16 runs: 2 to 9 s each on 4 vCPUs, summing to 52 s.", "Its runs, timed or not, include those on the perfect crystal, and any on an element, but not those behind its hull of competing phases."]}}